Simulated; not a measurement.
{"formula": "Cr2Ni3Rh3", "space_group": "Pmmm", "property": "optical response and colour of a metal", "method": {"name": "r²SCAN", "program": "dft", "known_error": "In our tests on 21 metals, its reflectance near 633 nm missed the measured one by 4 percentage points in the median, but by 19 to 28 in copper, TiN and AuAl₂, and in an earlier test by 38 in VN."}, "notes": ["The spectrum is that of independent particles, without local fields or spin–orbit coupling. The free electrons' damping isn't calculated, but taken as 0.1 eV. The transitions between bands are smeared by 0.1 eV, and their lifetimes, which would smooth peaks and dips, are left out.", "A reflectance is a flat surface's at normal incidence, and the colour is that of its mirror reflection in daylight. They and ε are means over polarisations. The film is free-standing and has that mean ε, and the sunlight is AM1.5G. The sphere is far smaller than the wavelength, and a value for a range is a mean over photon energy.", "These are the figures of the magnetic order that is given, and can change much with that order. The plasma energy and colour can be far off if the moments are false.", "The lowest plasmon is taken as the first energy at which ε₁ rises through zero with an ε₂ under 2, or under 5 if that zero is sharp. The strongest peak of energy loss can lie far higher. Over 8 eV ε₁ often grazes zero, so the plasmon can be many eV wide, and another zero could have counted. Its energy hasn't been tested against measurement.", "The remaining notes are on the crystal's structure and ground state.", "r²SCAN puts the magnetic metals Cr, Fe and Co too low in energy beside many of their compounds, so one that has been made can seem unstable, most of all where that element is among its competing phases.", "r²SCAN can give a metal moments that are too large, or that the real one lacks, and can choose the wrong order."], "values": {"unscreened_plasma_energy_of_free_electrons_eV": 4.84, "least_unscreened_plasma_energy_over_polarisations_eV": 4.21, "polarisation_of_plasmon_and_onset": "along b", "lowest_plasmon_eV": 23.09, "interband_onset_eV": null, "reflectance_percent": {"450 nm": 71, "550 nm": 70, "633 nm": 67, "650 nm": 66}, "permittivity_at_633_nm": {"ε1": -3.1, "ε2": 46}, "interband_ε2": {"0.5 eV": 99, "0.75 eV": 51, "1 eV": 39, "1.25 eV": 38, "1.5 eV": 39, "2 eV": 45, "3 eV": 18, "5 eV": 5.2}, "plasmonic_quality_−ε1/ε2_at_633_nm": 0.07, "colour_CIELAB": {"L*": 87, "a*": -1, "b*": -1, "C*": 2}, "sunlight_absorbed_by_an_opaque_piece_percent": 31, "daylight_through_a_10_nm_film_percent": 9, "width_of_hyperbolic_range_eV": 0.0, "absorption_of_a_small_sphere_in_water_um2_per_um3": {"400 to 700 nm": 8.0, "700 to 1350 nm": 3.5}, "mean_interband_ε2_from_800_to_2500_nm": 47}, "structure": {"cell": {"a": 3.695, "b": 3.735, "c": 7.209}, "sites": [["Cr", "2q", 0, 0, 0.2469], ["Ni", "1e", 0, 0.5, 0], ["Ni", "2t", 0.5, 0.5, 0.2466], ["Rh", "1b", 0.5, 0, 0], ["Rh", "1d", 0.5, 0, 0.5], ["Rh", "1g", 0, 0.5, 0.5]], "relaxed_in": "r²SCAN", "starting_structure": "a calculated one from the Alexandria database"}, "ground_state": {"method": "r²SCAN", "program": "dft", "energy_above_hull_meV_per_atom": 32, "magnetic_order": "ferrimagnetic"}, "notes_on_the_results": {"notes": ["The free electrons' plasma energy is 4.84 eV (5.1 along a, 5.2 along b and 4.2 along c). The plasmon is given for light polarised along b, where the crystal conducts best. That polarisation's ε₁ first rises through zero at 1.42 eV, but with an ε₂ of 39 that is too damped to count as a plasmon. The lowest zero that is sharp, or has little loss, is the plasmon at 23.09 eV.", "For light polarised along b, the ε₂ of the transitions between bands is already over 1 at 0.3 eV, the lowest energy that is looked at, so no onset is given. A clear window, in which it stays under 1 just above the plasmon, is looked for only where the plasmon lies under 5 eV.", "At 633 nm, by axis, ε is −3.0 + 44i along a, −7.0 + 45i along b and 0.59 + 49i along c.", "The absorption of a small sphere of it in water has no strong, clear peak between 0.5 and 5 eV, but rises to 94 μm² per μm³ by 5 eV. The sphere's plasmon needs ε₁ near −3.5 and a small ε₂.", "From 1.19 eV to 1.42 eV, ε₁ is negative for one polarisation and positive for another, and that is the widest of several such stretches. But to count as hyperbolic it has to be larger in size than ε₂ in both, and no such range is 0.05 eV wide. Within that stretch it comes nearest at 1.28 eV, where ε is −3.0 + 39i along a, −2.7 + 39i along b and 3.2 + 39i along c."]}, "run_times": {"this_property": ["r²SCAN single point with independent-particle optics (8 atoms, 900 k-points, 450-point k-mesh for the optics, 145 bands, k·p interpolation between the k-points, spin-polarised): 85 s on 16 vCPUs (Intel Xeon)."]}}